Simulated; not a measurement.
{"formula": "MnAl2Sb2(PO4)6", "space_group": "P2_1/c", "property": "refractive index and optical absorption", "method": {"name": "r²SCAN+U by independent particles, moved to HSE06's gap, without excitons, local fields, phonons or spin–orbit coupling", "program": "dft", "known_error": "We have no test on magnets, and in our tests on 54 other crystals with direct gaps over 1.2 eV, it missed the refractive index measured below the gap by 3% on average."}, "notes": ["In a magnet one shift for all transitions is crude, and those within an ion's own shell, which colour many such crystals, are missing. If p, d or f levels of Sb form a band edge, spin–orbit coupling mixes them, which can brighten a weak or forbidden transition, though not one that parity forbids, and can shrink the spread between polarisations.", "The onsets share the error of HSE06's gap. We have no test on such salts of divalent manganese, and in our tests on ten ionic halides without moments, to which it gave 4 to 6 eV, HSE06 was 1.1 to 2.6 eV narrower than the measured band gap.", "The remaining notes are on the crystal's structure and ground state.", "In our tests on oxides of divalent Mn or Ni, the gap in r²SCAN with a U was mostly too narrow, by up to 1.8 eV.", "r²SCAN+U can choose the wrong magnetic order, or give one to a crystal that really has none."], "caution": "The crystal's structure or ground state is in some doubt; see the notes after the results.", "values": {"refractive_index_at_long_wavelengths": 1.63, "electronic_permittivity": 2.65, "refractive_index_at_589_nm": 1.64, "refractive_index_at_589_nm_by_polarisation": {"along b": 1.64, "at 40° from c": 1.64, "at 39° from a": 1.65}, "birefringence_at_long_wavelengths": 0.014, "birefringence_at_589_nm": 0.014, "abbe_number": 63, "onset_of_direct_absorption_at_1_per_μm_eV": 4.75, "onset_above_band_gap_eV": 0.55, "onset_of_direct_absorption_at_10_per_μm_eV": 6.92, "direct_absorption_at_589_nm_per_μm": 0, "efficiency_of_an_ideal_solar_cell_0.5_μm_thick_by_direct_absorption_percent": 0.0}, "structure": {"cell": {"a": 11.989, "b": 8.471, "c": 8.487, "beta": 90.09}, "sites": [["Mn", "2a", 0, 0, 0], ["Al", "4e", 0.1396, 0.001, 0.7118], ["Sb", "4e", 0.3579, 0.5003, 0.7767], ["P", "4e", 0.101, 0.1479, 0.3582], ["P", "4e", 0.2408, 0.7115, 0.5007], ["P", "4e", 0.39, 0.1393, 0.6484], ["O", "4e", 0.0104, 0.0685, 0.2577], ["O", "4e", 0.0909, 0.1715, 0.8474], ["O", "4e", 0.0996, 0.1024, 0.5292], ["O", "4e", 0.1579, 0.6037, 0.4161], ["O", "4e", 0.1794, 0.6853, 0.1145], ["O", "4e", 0.2103, 0.0943, 0.275], ["O", "4e", 0.2834, 0.0794, 0.7159], ["O", "4e", 0.3108, 0.6939, 0.8807], ["O", "4e", 0.3313, 0.6074, 0.5791], ["O", "4e", 0.4043, 0.1803, 0.1525], ["O", "4e", 0.4043, 0.1015, 0.472], ["O", "4e", 0.4874, 0.0683, 0.7431]], "relaxed_in": "r²SCAN+U (U = 1.7 eV on Mn)", "starting_structure": "a calculated one from the Alexandria database"}, "ground_state": {"method": "r²SCAN+U", "program": "dft", "energy_above_hull_meV_per_atom": 5, "magnetic_order": "ferromagnetic", "kind_of_order_is_decided_in_this_method": false}, "notes_on_the_results": {"notes": ["Every transition is moved up by 1.05 eV, which makes the least direct gap 4.20 eV, as in HSE06. That is also its band gap.", "The transition across r²SCAN+U's least direct gap, at Γ, is forbidden or nearly so: its Kane energy 2|p|²/m is under 0.01 eV. The first transition at that point whose mean Kane energy is 1 eV or more lies 2.32 eV higher.", "Direct absorption that is under 1 per μm, but can still matter in a thick piece, begins at the least direct gap of 4.20 eV.", "Some polarisation reaches 1 per μm at 4.64 eV, and at 5.70 eV all of them do, a spread of 1.05 eV. The first polarisation lies at 11° from a and the last at 27° from c, 74° apart.", "Up to 11 eV, the mean ε₂, smoothed by 0.1 eV, has a peak of 0.80 at 7.6 eV.", "The remaining notes are on the crystal's structure and ground state.", "The crystal lies 5 meV per atom above another structure of this formula, one from the Materials Project in space group R-3.", "The magnetic order is undecided, since the lowest states are too close to rank with confidence.", "The gap depends on the order: in r²SCAN+U and on the same k-points, another state, with opposed spins and no net moment, has a gap that is 0.12 eV wider."]}, "run_times": {"this_property": ["HSE06 single point with band energies (70 atoms, 8 k-points, bands at 4 k-points, spin-polarised): 2.2 min on 32 vCPUs (Intel Xeon).", "r²SCAN+U single point with independent-particle optics (70 atoms, 60 k-points, 30-point k-mesh for the optics, 432 bands, k·p interpolation between the k-points, spin-polarised): 4.8 min on 16 vCPUs (Intel Xeon).", "r²SCAN+U single point with independent-particle optics (70 atoms, 60 k-points, 1 k-point for the optics, 114 empty bands, spin-polarised): 2.0 min on 16 vCPUs (AMD EPYC).", "Together these used 3.0 vCPU-hours."]}}